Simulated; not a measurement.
{"formula": "In2O3", "space_group": "Ia-3", "property": "a dopant's or impurity's charge states, levels and formation energy", "of": {"defect": "interstitial Mg"}, "series": ["Guests between the atoms in In2O3 (Ia-3)", "Mg between the atoms in different crystals"], "results": {"r²SCAN": {"method": {"name": "r²SCAN supercell at one k-point, searched from several starting structures in PBEsol, corrected for its size, and set against HSE06's band edges, with the energies of the states that are stable or nearly so from a larger supercell of 160 atoms", "program": "VASP 6.6.1 for the supercells and the alignment of the band edges, and our DFT code for the host's permittivities, gap in HSE06 and competing phases, with our own scripts for the search, the relaxations and the size correction", "known_error": "As it's run here, against 10 measured levels of interstitials (all in Si or Ge), this method was 0.08 eV off on average, or 7% of the gap (18% at worst), where guessing mid-gap is 27% off. Any that it didn't find in the gap (2) count as at its edge. That passed our mark. The tests of the method as it's run here weren't blind: the calculation, and our rules for which values count, were refined after results on those cases had been seen, though nothing was fitted to them. Formation energies were checked only for 8 interstitial 3d metals in Si, and were 0.43 eV (16%) from measured ones on average, and mostly too low.", "formation_energies": "They are VASP's, all lowered by 0.01 eV, which is our DFT code's difference from it on single points at a charge of +2, each with its own elements. That is because VASP's PAW files here are lighter."}, "values": {"host_band_gap_in_HSE06_eV": 2.6, "stable_charges": [2, 1, 0], "further_charges_may_be_stable": true, "transition_levels": [{"charges": "+2/+1", "rests_on": "a hydrogen-like model with r²SCAN's band mass", "above_valence_band_eV": 2.5, "below_conduction_band_eV": 0.1, "kind": "shallow donor"}, {"charges": "+1/0", "rests_on": "a hydrogen-like model with r²SCAN's band mass", "above_valence_band_eV": 2.58, "below_conduction_band_eV": 0.03, "kind": "shallow donor"}], "formation_energy_with_fermi_level_at_valence_band_top_eV": {"+2": -2.97, "+1": -0.47, "0": 2.11}, "formation_energy_with_fermi_level_in_mid_gap_eV": -0.37, "growth_for_these_energies": {"favours_the_defect": "most", "chemical_potentials_from_elements_at_0_K_eV": {"Mg": -2.87}, "in_equilibrium_with": ["solid InO from Alexandria", "solid MgO from the Materials Project"]}}, "bader_charges": {"method": "Bader's partition of r²SCAN's density in our DFT code, on VASP's structures and spins, in units of e. They are usually much smaller than formal charges.", "by_the_cell's_charge": {"+2": {"guest": 1.73, "nearest_neighbours": [{"element": "O", "count": 6, "mean_charge": -1.36, "in_the_perfect_crystal": -1.3}]}}}, "second_code": {"method": "Our DFT code repeated the stable states in r²SCAN as single points on VASP's structures and spins, with its own PAW files and its own energies of the elements. It then searched each for a lower electronic state, with the spin free and the atoms held. The structures, the band edges, any change in a larger supercell and any hydrogen-like estimate are taken from the first calculation, so those aren't checked.", "formation_energy_from_the_elements_in_mid_gap": {"VASP_eV": -3.23, "dft_eV": -3.24, "difference_as_percent": -0.3}, "search_by_charge": {"+2": "It found no state more than 0.05 eV lower."}}}, "HSE06": {"method": {"name": "HSE06 supercell at one k-point, with the atoms relaxed from where r²SCAN left them after a search in PBEsol, and corrected for its size, with r²SCAN's changes of energy in a larger supercell of 160 atoms", "program": "Our DFT code, after the semilocal runs in VASP 6.6.1, with our own scripts for the search, the relaxations and the size correction", "known_error": "As it's run here, against 9 measured levels of interstitials (all in Si or Ge), this method was 0.13 eV off on average, or 12% of the gap (28% at worst), where guessing mid-gap is 26% off. Any that it didn't find in the gap (2) count as at its edge. That missed our pass mark, since it lacked over a fifth of the levels. It gave no value for 1 more. The tests of the method as it's run here weren't blind: the calculation, and our rules for which values count, were refined after results on those cases had been seen, though nothing was fitted to them."}, "values": {"host_band_gap_eV": 2.61, "stable_charges": [2, 1, 0], "further_charges_may_be_stable": true, "transition_levels": [{"charges": "+2/+1", "rests_on": "a hydrogen-like model with r²SCAN's band mass", "above_valence_band_eV": 2.51, "below_conduction_band_eV": 0.1, "kind": "shallow donor"}, {"charges": "+1/0", "rests_on": "a hydrogen-like model with r²SCAN's band mass", "above_valence_band_eV": 2.58, "below_conduction_band_eV": 0.03, "kind": "shallow donor"}]}}, "DD-RSH-CAM": {"method": {"name": "DD-RSH-CAM supercell at one k-point, with the atoms relaxed from where r²SCAN left them after a search in PBEsol, and corrected for its size, with r²SCAN's changes of energy in a larger supercell of 160 atoms", "program": "Our DFT code, after the semilocal runs in VASP 6.6.1, with our own scripts for the search, the relaxations and the size correction", "known_error": "As it's run here, against 9 measured levels of interstitials (all in Si or Ge), this method was 0.23 eV off on average, or 20% of the gap (54% at worst), and mostly too high, where guessing mid-gap is 26% off. Any that it didn't find in the gap (2) count as at its edge. That missed our pass mark, since it lacked over a fifth of the levels. It gave no value for 1 more. The tests of the method as it's run here weren't blind: the calculation, and our rules for which values count, were refined after results on those cases had been seen, though nothing was fitted to them."}, "values": {"host_band_gap_eV": 3.68, "stable_charges": [2, 1, 0], "further_charges_may_be_stable": true, "transition_levels": [{"charges": "+2/+1", "rests_on": "a hydrogen-like model with r²SCAN's band mass", "above_valence_band_eV": 3.58, "below_conduction_band_eV": 0.1, "kind": "shallow donor"}, {"charges": "+1/0", "rests_on": "a hydrogen-like model with r²SCAN's band mass", "above_valence_band_eV": 3.65, "below_conduction_band_eV": 0.03, "kind": "shallow donor"}]}}}, "agreement": "The functionals r²SCAN, HSE06 and DD-RSH-CAM agree that this defect can turn positive (a donor level), and that it is stable at a charge of +2, +1 and 0. A level counts here however deep it is, and needn't dope the crystal. Further charges may be stable in each. Of the levels that can be compared, (+2/+1) differs most: r²SCAN, HSE06 and DD-RSH-CAM make it shallow by the same hydrogen-like model, and differ by 1% of the gap. These results aren't independent: the hybrids start from r²SCAN's structures and spins, or from each other's, and try no other charge, and r²SCAN takes HSE06's band edges.", "formation_energy_from_the_elements_in_mid_gap": {"about": "The guest comes from its element at 0 K, and any atom that it replaces returns to its own, so no compound limits their chemical potentials. The Fermi level is in the middle of HSE06's gap, and each method has its own lowest charge there. The elements have r²SCAN's structures and magnetic orders in each method, but for weak moments and moves worth under 0.05 eV, and any change that r²SCAN found in a larger supercell is added in each. Unless it's noted otherwise, the r²SCAN and rev-vdW-DF2 values are VASP's, shifted by our DFT code's difference from it on single points in r²SCAN. The HSE06 value comes from the same code and supercells as its levels, with no dispersion forces. The rev-vdW-DF2 value comes from single points in VASP on r²SCAN's structures and spins, at each charge within 0.5 eV of the lowest in r²SCAN. HSE06's and rev-vdW-DF2's formation energies haven't been checked against measurements.", "r²SCAN": {"program": "VASP, shifted towards our DFT code", "charge": 2, "energy_eV": -3.24}, "HSE06": {"program": "our DFT code", "charge": 2, "energy_eV": -2.97, "by_charge_with_fermi_level_at_valence_band_top_eV": {"+2": -5.58}}, "rev-vdW-DF2": {"program": "VASP, shifted towards our DFT code", "charge": 2, "energy_eV": -3.18}, "agreement": {"on_the_sign": "they agree", "spread_eV": 0.27, "spread_as_percent_of_the_mean_size": 9}}, "explaining_quantities": {"about": "These are for the first supercell, and the charges that came out stable, except those whose energy is only an estimate. Each functional relaxes from the last one's structure, and stops once it's predicted to gain under 8 meV more (16 in r²SCAN, after its first step), so distances may be a few hundredths of an Å off its own minimum, or still the last one's. One k-point can split bonds that should be equal, by as much as 6% for a soft centre in a narrow gap, and so a splitting of that size doesn't show a real distortion. A guest's move off its site may be false too. Orbitals are Kohn–Sham ones at the supercell's one k-point, which misses the band edges, and count from that functional's own valence-band top with no correction for the cell's charge, so they aren't transition levels. The nearest atoms needn't all be bonded.", "host_band_edges_on_r²SCAN's_structure_with_the_mean_potentials_aligned": {"r²SCAN": {"valence_band_top_eV": 0.0, "conduction_band_bottom_eV": 1.66}, "HSE06": {"valence_band_top_eV": -0.75, "conduction_band_bottom_eV": 1.85}}, "host_static_permittivity_in_r²SCAN_principal_values": [10.5, 10.5, 10.5], "r²SCAN": {"moments_and_shares": "within VASP's atomic spheres", "by_charge": {"+2": {"nearest_atoms_Å": {"O": [2.09, 2.09, 2.09, 2.23, 2.22, 2.23]}, "largest_move_of_a_host_atom_Å": 0.48, "the_cell's_moment_μB": 0, "highest_filled_orbital": {"eV": -0.13, "percent_on_the_guest": 0}, "lowest_empty_orbital": {"eV": 2.4, "percent_on_the_guest": 1}}}}, "HSE06": {"moments_and_shares": "Hirshfeld's and Voronoi's, in our DFT code", "by_charge": {"+2": {"nearest_atoms_Å": {"O": [2.1, 2.1, 2.1, 2.23, 2.23, 2.23]}, "largest_move_of_a_host_atom_Å": 0.47, "the_cell's_moment_μB": 0, "highest_filled_orbital": {"eV": -0.14, "percent_on_the_guest": 0}, "lowest_empty_orbital": {"eV": 3.35, "percent_on_the_guest": 1}}}}, "DD-RSH-CAM": {"moments_and_shares": "Hirshfeld's and Voronoi's, in our DFT code", "by_charge": {"+2": {"nearest_atoms_Å": {"O": [2.1, 2.1, 2.1, 2.23, 2.24, 2.24], "In": [2.62]}, "largest_move_of_a_host_atom_Å": 0.45, "the_cell's_moment_μB": 0, "highest_filled_orbital": {"eV": -0.14, "percent_on_the_guest": 0}, "lowest_empty_orbital": {"eV": 4.45, "percent_on_the_guest": 1}}}}}, "structure": {"host": {"relaxed_in": "r²SCAN", "relaxed_by": "our DFT code", "cell": {"a": 10.157}, "sites": [["In", "8a", 0, 0, 0], ["In", "24d", 0.2839, 0, 0.25], ["O", "48e", 0.0954, 0.1401, 0.6322]], "starting_structure": "a measured one from the Crystallography Open Database"}, "defect_in_r²SCAN": {"supercell_vectors_Å": [[0.0, 0.0, -10.157], [0.0, 10.157, 0.0], [10.157, 0.0, 0.0]], "the_16_nearest_atoms_from_the_guest_by_charge_Å": {"+2": [["O", 0.07, -2.09, 0.1], ["O", 0.1, 0.07, -2.09], ["O", -2.09, 0.1, 0.07], ["O", -0.23, 2.21, 0.09], ["O", 2.21, 0.09, -0.23], ["O", 0.09, -0.23, 2.21], ["In", -1.52, -1.52, -1.52], ["In", 1.44, 1.76, -1.4], ["In", 1.76, -1.4, 1.44], ["In", -1.4, 1.44, 1.76], ["O", -0.26, -2.72, -2.65], ["O", -2.65, -0.26, -2.72], ["O", -2.72, -2.65, -0.26], ["O", 2.88, 0.15, 2.5], ["O", 2.5, 2.88, 0.15], ["O", 0.15, 2.5, 2.88]]}}}, "notes": {"on all the methods": ["Charges from +2 to 0 were calculated, in a supercell of 80 atoms whose images lie 10.2 Å apart. There, at one mean-value k-point, away from Γ, VASP relaxed 20 defect structures with PBEsol, and then, with r²SCAN, the best at each charge that the defect held. A relaxation stops, often at its first step in the second functional, once it is predicted to gain under 4 meV more in the first or 8 meV in the second (16 after its first step), and that gain is counted. One that runs out of steps may have up to 50 meV left. The size correction (after Kumagai and Oba) uses a static permittivity of 10.5. Of the structures in PBEsol, 12 began from random places, at a charge of +2. Where PBEsol left other forms near the best there, the lowest few were relaxed in r²SCAN too. That stage found no clearly lower state that is counted.", "No run was made at a negative charge, since the search stops where PBEsol shows no level of the defect's own for more electrons, so such a state isn't ruled out.", "Only its likeliest places and some random ones were calculated, so a lower one may have been missed.", "A guest that takes a host atom's site, and leaves that atom between the others, can count as this defect too, but the search often misses such forms. The values aren't compared with those of the two as separate defects, which may cost less.", "Only the nearest neighbours are listed, so longer bonds may be left out.", "Every value leaves out spin–orbit coupling, which in r²SCAN hardly changes the host's gap.", "The host was relaxed with its symmetry kept. On a coarser k-mesh that both codes took, VASP's gap with the supercell's PAW files differs from our DFT code's in HSE06 by +0.003 eV (+0.1%), and in DD-RSH-CAM by −0.003 eV (−0.1%).", "DD-RSH-CAM's share of exact exchange comes from the electronic permittivity in r²SCAN, and wasn't made self-consistent. Fitted to the screening in the random-phase approximation on r²SCAN's bands, its inverse range is 1.40 Å⁻¹.", "The search can still miss a lower structure. In 91 settled defects of a random sample, twelve further random starting structures at each charge that they held lowered the least energy at some Fermi level by over 0.1 eV in 11, in r²SCAN's first supercell. The median of those falls was 0.4 eV (17% of the gap), and the largest 1.9 eV. Counting unstable charges too, 27 of 424 states fell by over 0.1 eV. This record's values include no such further random structures.", "To scale any error here, 0.1 eV is 3.8% of this crystal's gap in HSE06. The tests and other runs of ours that the methods' notes cite mostly used earlier builds of the programs."], "on r²SCAN": ["Aligned by the mean electrostatic potential, HSE06's valence-band top lies 0.75 eV below r²SCAN's, and its conduction-band bottom 0.19 eV above r²SCAN's, whose gap is 1.66 eV with the supercell's settings. Unless it is said below, a deep level stays put while those edges move, so its depth changes by that edge's shift.", "With r²SCAN, VASP also relaxed the states that are stable or nearly so in a larger supercell, of 160 atoms whose images lie 14.4 Å apart, and corrected them likewise. That changed their energies by −0.13 eV at +2. The results include those changes, while the structures are the first cell's. Any other charge takes the change of the nearest one that was repeated. Counting from the valence-band top, the first cell alone gave (+2/+1) shallow, about 0.1 eV from the conduction-band bottom by a hydrogen-like model; (+1/0) shallow, about 0.026 eV from the conduction-band bottom by a hydrogen-like model. A still larger cell might move the formation energy by up to as much again, either way.", "The level (+2/+1) is shallow: no deeper state of its electron was found by a search that began in PBEsol, and a hydrogen-like model with a calculated band mass of 0.21 free-electron masses binds it by roughly 0.1 eV. The level (+1/0) is shallow: no deeper state of its electron was found by a search that began in PBEsol, and a hydrogen-like model with a calculated band mass of 0.21 free-electron masses binds it by roughly 0.026 eV.", "At a charge of +2, it has 6 O at 2.09 to 2.23 Å.", "From its element at 0 K, whatever else that would form, it costs 2.87 eV less.", "O₂ is taken as no richer than at 1000 K and 1 bar, and all else is at 0 K. With the Fermi level less than 1.49 eV above the valence-band top its energy is below zero, so it would form until it had pushed the Fermi level back.", "HSE06 often makes so wide a gap too narrow, by a few tenths of an eV or, in the widest, by over 2 eV, so levels may lie further from one edge or both than is given, and one just inside the true gap may be missed. The edges' error also passes into the formation energies of charged states, and of those with a shallow or localised carrier.", "The chemical potentials rest on energies at 0 K in r²SCAN, by our DFT code, of the elements, the host and any competing phases, each relaxed within its symmetry and searched for lower magnetic states in small cells. Those phases were picked from lists of known and predicted crystals by earlier calculations and learned potentials' estimates, so one may have been missed. Unmeasured cells that seem to be only the host with a little of the guest weren't counted.", "The potentials depend on a compound of which our lists have no measured structure. If it isn't really so stable, the defect would usually cost less."], "on HSE06": ["Our DFT code then relaxed the perfect cell and two of the defect's structures in HSE06, on the same lattice. The perfect cell's atoms hardly moved. The valence-band top and the gap of 2.61 eV are HSE06's by our DFT code for the crystal's own cell, whose atoms were relaxed likewise, but on a k-mesh and with its symmetry kept. That hardly changed the gap.", "At each structure's end our DFT code searched for a lower electronic state, with the net spin free. The atoms were held in that search, so it can miss a state that is lower only once they have moved. For the states that count it found none more than 0.03 eV lower.", "With r²SCAN, VASP also relaxed the states that are stable or nearly so in a larger supercell, of 160 atoms whose images lie 14.4 Å apart, and corrected them likewise. That changed their energies by −0.13 eV at +2. HSE06 wasn't run in that cell, and its energies at those charges are given the same changes. Any other charge takes the change of the nearest one that was repeated.", "As the Fermi level rises through the gap, the defect's charge goes from +2 to +1, then 0. (+2/+1) is shallow: no deeper state of its electron was found, and a hydrogen-like model with a calculated band mass of 0.21 free-electron masses binds it by roughly 0.1 eV. (+1/0) is shallow: no deeper state of its electron was found, and a hydrogen-like model with a calculated band mass of 0.21 free-electron masses binds it by roughly 0.026 eV. No negative state was found to be stable in the gap.", "Counting from the valence-band top, the study from r²SCAN's energies, in the same gap, has (+2/+1) shallow, about 0.1 eV from the conduction-band bottom by a hydrogen-like model; (+1/0) shallow, about 0.026 eV from the conduction-band bottom by a hydrogen-like model.", "At a charge of +2, it has 6 O at 2.10 to 2.23 Å.", "In HSE06 some of the charge is in a band at a charge of +1, so that state is left out.", "The defect's own relaxation in HSE06 gained 0.01 eV at +2.", "These further numbers aren't settled. A state at a charge of +1 isn't counted, since some of the charge is in a band. If it is counted, then by HSE06's own states, at +2 and +1, (+2/+1) lies 0.25 eV inside the conduction band. The energy of so spread an electron depends on the cell. At its one k-point, the perfect crystal's lowest empty level lies 0.93 eV above the conduction-band bottom, and the electron gains up to 0.12 eV by exchange with itself.", "A shallow level's depth isn't the hybrid's own, since the model takes the mass and permittivity that the study in r²SCAN used. HSE06 often makes so wide a gap too narrow, by a few tenths of an eV or, in the widest, by over 2 eV, so levels may lie further from one edge or both than is given, and one just inside the true gap may be missed."], "on DD-RSH-CAM": ["Our DFT code then relaxed the perfect cell and two of the defect's structures in DD-RSH-CAM, on the same lattice. The perfect cell's atoms moved by up to 0.01 Å, which gained 0.03 eV, and the defect's structures were given the same moves beforehand. The valence-band top and the gap of 3.68 eV are DD-RSH-CAM's by our DFT code for the crystal's own cell, whose atoms were relaxed likewise, but on a k-mesh and with its symmetry kept. That hardly changed the gap. DD-RSH-CAM's share of exact exchange falls from 100% at short range to 23% at long range, which is the inverse of the crystal's electronic permittivity, and is half way between at 0.3 Å.", "At each structure's end our DFT code searched for a lower electronic state, with the net spin free. The atoms were held in that search, so it can miss a state that is lower only once they have moved. For the states that count it found none more than 0.03 eV lower.", "With r²SCAN, VASP also relaxed the states that are stable or nearly so in a larger supercell, of 160 atoms whose images lie 14.4 Å apart, and corrected them likewise. That changed their energies by −0.13 eV at +2. DD-RSH-CAM wasn't run in that cell, and its energies at those charges are given the same changes. Any other charge takes the change of the nearest one that was repeated.", "As the Fermi level rises through the gap, the defect's charge goes from +2 to +1, then 0. (+2/+1) is shallow: no deeper state of its electron was found, and a hydrogen-like model with a calculated band mass of 0.21 free-electron masses binds it by roughly 0.1 eV. (+1/0) is shallow: no deeper state of its electron was found, and a hydrogen-like model with a calculated band mass of 0.21 free-electron masses binds it by roughly 0.026 eV. No negative state was found to be stable in the gap.", "Counting from the valence-band top, the study from r²SCAN's energies, in HSE06's gap of 2.6 eV, has (+2/+1) shallow, about 0.1 eV from the conduction-band bottom by a hydrogen-like model; (+1/0) shallow, about 0.026 eV from the conduction-band bottom by a hydrogen-like model.", "At a charge of +2, it has 6 O at 2.10 to 2.24 Å.", "In DD-RSH-CAM some of the charge is in a band at a charge of +1, so that state is left out.", "The defect's own relaxation in DD-RSH-CAM gained 0.03 eV at +2.", "These further numbers aren't settled. A state at a charge of +1 isn't counted, since some of the charge is in a band. If it is counted, then by DD-RSH-CAM's own states, at +2 and +1, (+2/+1) lies 0.01 eV below the conduction-band bottom. The energy of so spread an electron depends on the cell. At its one k-point, the perfect crystal's lowest empty level lies 0.96 eV above the conduction-band bottom, and the electron gains up to 0.41 eV by exchange with itself.", "A shallow level's depth isn't the hybrid's own, since the model takes the mass and permittivity that the study in r²SCAN used. In our tests on oxides of Zn, Cd or main-group metals, DD-RSH-CAM's gap was usually wider than the measured one, in nine of them by 0.7 eV on average. So this gap may be too wide, and levels may lie nearer one edge or both than is given."]}, "run_times": ["HSE06 single point, with a search for lower states, in our DFT code (80 atoms): 14 s on one H100.", "HSE06 relaxation, with a search for lower states, in our DFT code, 3 runs (80 to 81 atoms): 13 to 22 s each on one H200.", "HSE06 band edges of the host in our DFT code (40 atoms): 54 s on 16 vCPUs (AMD EPYC).", "HSE06 relaxation of the host's own cell in our DFT code (40 atoms): 105 s on 8 vCPUs (AMD EPYC).", "HSE06 band edges of the host in our DFT code (40 atoms): 225 s on 8 vCPUs (Intel Xeon).", "DD-RSH-CAM single point, with a search for lower states, in our DFT code (80 atoms): 454 s on 8 vCPUs (AMD EPYC).", "DD-RSH-CAM relaxation, with a search for lower states, in our DFT code (80 atoms): 398 s on 8 vCPUs (AMD EPYC).", "DD-RSH-CAM band edges of the host in our DFT code (40 atoms): 102 s on 16 vCPUs (AMD EPYC).", "DD-RSH-CAM relaxation of the host's own cell in our DFT code (40 atoms): 226 s on 8 vCPUs (Intel Xeon).", "DD-RSH-CAM band edges of the host in our DFT code (40 atoms): 318 s on 8 vCPUs (AMD EPYC).", "DD-RSH-CAM relaxation, with a search for lower states, in our DFT code, 2 runs (81 atoms): 22 to 31 s each on one H200.", "HSE06 single point of a reference in our DFT code (2 atoms): 24 s on 8 vCPUs (AMD EPYC).", "r²SCAN single point, with a search for lower states, in our DFT code, 2 runs (80 to 81 atoms): 42 to 54 s each on 8 vCPUs (AMD EPYC).", "r²SCAN single point of a reference in our DFT code (2 atoms): 4 s on 8 vCPUs (AMD EPYC)."]}